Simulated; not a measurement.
{"formula": "Rb2OsCl6", "space_group": "I4/mmm", "property": "Bader charges", "method": {"name": "r²SCAN+rVV10, with Bader's analysis of the density", "program": "our DFT code", "known_error": "In our tests on over 100 crystals, our DFT code's and VASP's mean charges of an element differed by 0.01 e in the median, and by about 0.3 e at most, in perchlorates, where our DFT code's match a calculation with all the electrons."}, "notes": ["Sites are numbered by element in the order of the structure's list, and are given only where an element's atoms differ by 0.05 e or more.", "A Bader charge is not an oxidation state: in a salt it's usually smaller, and in an alloy it also counts how the atoms share the space.", "Our own script averages the atoms' charges, and gives any maximum of the density on a bond between two like atoms of a non-metal or metalloid to those atoms.", "The values leave out spin–orbit coupling.", "The remaining notes are on the crystal's structure and ground state.", "The ground state's two gaps alone don't show whether spin–orbit coupling has inverted the bands.", "Without a U, the gap in r²SCAN+rVV10 of a compound with moments on an open d shell can be several times too narrow.", "With spin–orbit coupling a gap in r²SCAN+rVV10 is usually too narrow, unless the bands are inverted, so it needn't be nearer the real one than the gap without.", "The magnetic orders were compared without spin–orbit coupling, which is strong on Os, and can change which is lowest.", "r²SCAN+rVV10 can choose the wrong magnetic order, or give one to a crystal that really has none."], "caution": "The crystal's structure or ground state is in some doubt; see the notes after the results.", "values": {"mean_charges_e": {"Rb": 0.88, "Os": 1.52, "Cl": -0.54}, "charges_of_unlike_sites_e": {"Cl1": -0.51, "Cl2": -0.56}, "mean_basin_volumes_Å3": {"Rb": 26.3, "Os": 13.6, "Cl": 28.5}}, "structure": {"cell": {"a": 7.098, "c": 9.418}, "sites": [["Rb", "4d", 0, 0.5, 0.25], ["Os", "2a", 0, 0, 0], ["Cl", "4e", 0, 0, 0.2451], ["Cl", "8h", 0.2349, 0.2349, 0]], "relaxed_in": "r²SCAN+rVV10", "starting_structure": "a calculated one, made by putting other elements into a structure from the Materials Project or the Crystallography Open Database and relaxing it with the learned potential PET-OMat"}, "ground_state": {"method": "r²SCAN+rVV10", "program": "our DFT code", "energy_above_hull_meV_per_atom": 0, "magnetic_order": "antiferromagnetic"}, "notes_on_the_results": {"notes": ["The remaining notes are on the crystal's structure and ground state.", "The crystal's relaxation began in space group Fm-3m with 9 atoms in the primitive cell, and didn't keep that symmetry.", "By the formula's charges, its Os has four 5d electrons, and in an octahedron spin–orbit coupling usually leaves such an ion with no moment (J = 0). So the real crystal may well have no moments on Os, and no order of them. In our tests K₂OsBr₆ and Ba₂YIrO₆ kept their moments even with the coupling, though both are really non-magnetic (Warzanowski et al., doi:10.1103/PhysRevB.108.125120, 2023; and Hammerath et al., arXiv:1707.06027, 2017)."]}, "run_times": {"this_property": ["Our DFT code, r²SCAN+rVV10 single point with Bader charges (18 atoms, 96 k-points, spin-polarised): 31 s on 16 vCPUs (Intel Xeon)."]}}